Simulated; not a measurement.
{"formula": "KAs4O6Br", "space_group": "P6/mmm", "property": "relaxed structure and formation energy", "method": {"name": "r²SCAN+rVV10", "program": "dft", "known_error": "On layered crystals in our tests, it missed measured formation enthalpies by 0.08 eV per atom and volumes by 1.9% on average. Its competing phases and elements may have used any of our builds. Put on one zero, their energies agreed within 0.13 meV per atom in nine of ten, but about one magnetic run in fifty ended in another state."}, "notes": ["A learned potential took the relaxation's first steps, and DFT finished it. No distortion of lower symmetry was looked for, except any that an order of spins or orbitals brings, so the crystal may be unstable against one.", "The hull is built from a list of measured and predicted phases of these elements, in the same method. Most of those were relaxed by a learned potential and then loosely by DFT, which in a few left the potential's cell as it was.", "Our list of phases has no other structure of this formula, so none was compared.", "The gap in r²SCAN+rVV10 is typically 20 to 30% too narrow, by our tests."], "values": {"formation_energy_eV_per_atom": -1.442, "energy_above_hull_meV_per_atom": 0, "cohesive_energy_eV_per_atom": 4.09, "band_gap_eV": 3.66, "gap_is_direct": false, "least_direct_gap_eV": 3.87, "density_g_per_cm3": 4.06, "volume_Å3_per_atom": 17.52, "magnetic_order": "none", "dimensions_of_bonding": 2, "is_polar": false, "nearest_neighbours_Å": {"As–O": 1.8, "K–O": 3.07, "As–Br": 3.55}, "neighbours": {"K": "12 O at 3.07 Å", "As": "3 O at 1.80 Å [AsO₃ trigonal pyramid]", "O": "2 As at 1.80 Å (114° apart) and 2 K at 3.07 Å", "Br": "12 As at 3.55 Å"}, "lowest_mixture_of_other_formulas": [{"formula": "As2O3", "space_group": "P2_1/c", "share_of_atoms": 0.833, "formation_energy_eV_per_atom": -1.299, "structure_is_from": "the Materials Project"}, {"formula": "KBr", "space_group": "Fm-3m", "share_of_atoms": 0.167, "formation_energy_eV_per_atom": -1.979, "structure_is_from": "the Materials Project"}], "energy_above_that_mixture_meV_per_atom": -29}, "measured": ["Measured at an unlisted temperature: a = 5.257 Å and c = 8.955 Å (Monatshefte für Chemie 119, 451, 1988; COD 9017773). The relaxed volume is 1.9% smaller. In the measured cell, the relaxed fractional coordinates put every atom within 0.03 Å of its measured place.", "Measured: volume 17.91 Å³/atom (diffraction).", "Measured: volume 17.86 Å³/atom (diffraction)."], "structure": {"cell": {"a": 5.252, "c": 8.805}, "sites": [["K", "1a", 0, 0, 0], ["As", "4h", "1/3", "2/3", 0.2908], ["O", "6i", 0.5, 0, 0.1799], ["Br", "1b", 0, 0, 0.5]], "relaxed_in": "r²SCAN+rVV10", "before_relaxation": {"source": "a measured one from the Crystallography Open Database", "space_group": "P6/mmm", "cell": {"a": 5.257, "c": 8.955}, "sites": [["K", "1a", 0, 0, 0], ["As", "4h", "1/3", "2/3", 0.292], ["O", "6i", 0.5, 0, 0.1829], ["Br", "1b", 0, 0, 0.5]]}}, "notes_on_the_results": {"notes": ["Through its 3 O, As shares corners with 3 As (As–O–As 114°). That count leaves out K and Br.", "The strongest bonds, judged by their lengths, form layers and single Br atoms, and the shortest contact between those is As–Br at 3.55 Å.", "The formation energy is relative to bcc K, grey As, O₂ molecules and solid Br₂.", "The relaxed crystal is itself among the listed phases, one from the Materials Project, and the Materials Project or the COD lists a sample in its space group.", "No moments survive from a start with parallel spins.", "The band gap is indirect, from L to Γ. The least direct gap lies at Γ."]}, "run_times": {"relaxation_and_ground_state": ["r²SCAN+rVV10 single point (12 atoms, 75 k-points, spin-polarised): 9 s on 4 vCPUs (AMD EPYC).", "r²SCAN+rVV10 relaxation (12 atoms, 75 k-points, 7 steps): 12 s on 4 vCPUs (AMD EPYC).", "r²SCAN+rVV10 relaxation (12 atoms, 245 k-points, 2 steps): 7 s on 16 vCPUs (AMD EPYC).", "r²SCAN+rVV10 single point with band energies, 2 runs (12 atoms, 75 k-points): 8 s (bands at 32 k-points) and 10 s (bands at 49 k-points) on 4 vCPUs (AMD EPYC).", "Together these used 4.5 vCPU-minutes."]}}